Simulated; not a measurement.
{"formula": "LaPS", "space_group": "Pnma", "property": "lattice thermal conductivity", "of": {"temperature_K": 600}, "method": {"name": "the phonons' Boltzmann equation with three-phonon, four-phonon and isotope scattering, and wave-like tunnelling between branches, on forces from r²SCAN", "program": "The DFT code, phono3py 4.13 and FourPhonon 1.3, with our own scripts for the force constants", "known_error": "In our test of r²SCAN near 300 K on 44 crystals that are bonded in three dimensions, it lay typically 13% above single crystals' measured values and 50% above polycrystals', and one in ten was off by a factor of 2."}, "notes": ["The crystal is taken as perfectly ordered, and any mixing of its elements on one kind of site, as in a solid solution, would usually lower the conductivity, and greatly if their masses differ widely.", "The conductivity is a mean over directions, for the perfect lattice as it is at 0 K, whether or not that survives to this temperature.", "The force constants were fitted to the forces in 58 randomly displaced supercells, with Born charges found by perturbation theory with r²SCAN.", "The strongest bonds set the cubic forces' share, which says little of a loosely held atom.", "The carriers' medians are weighted by the heat that each mode carries, and that of the free path needn't be the product of the other two. These medians follow whichever modes still carry the heat, so more scattering can raise them.", "The carriers' speed along a direction is only its part that way, and the figures that name no direction are of the mean.", "Branches are counted from the lowest at each wavevector.", "The phonons' mesh has 243 wavevectors, and a listed mode's share of the heat is that of all its equivalent wavevectors together. The modes nearest Γ also stand for the longer waves that the mesh misses, so their shares, and those of the lowest frequencies, depend on the mesh.", "Tunnelling between branches is in the conductivity, and is left out of the shares of the heat and of the medians.", "An element's sites are numbered in the order in which the structure lists them.", "Wavevectors q are in the reciprocal axes of the conventional cell."], "caution": "The crystal's structure or ground state is in some doubt; see the notes after the results.", "values": {"conductivity_W_per_m_K": 2.5, "conductivity_by_axis_W_per_m_K": {"a": 2.5, "b": 3.6, "c": 1.5}, "isotopically_pure_conductivity_W_per_m_K": 2.5, "conductivity_in_100_nm_grains_W_per_m_K": 2.0, "conductivity_by_axis_within_one_100_nm_grain_W_per_m_K": {"a": 1.9, "b": 2.9, "c": 1.1}, "frequency_below_which_heat_is_carried_in_100_nm_grains_cm-1": {"50%": 69, "90%": 148}, "percent_of_heat_by_the_lowest_three_branches_in_100_nm_grains": 41, "lattice_thermal_diffusivity_mm2_per_s": 1.5, "isochoric_heat_capacity_MJ_per_m3_K": 1.73, "heat_carriers": {"median_free_path_nm": 17, "median_speed_km_per_s": 2.6, "median_lifetime_ps": 6.4, "percent_of_heat_capacity_that_carries_half_the_heat": 1.4}, "heat_carriers_along_the_best_direction": {"median_speed_km_per_s": 2.0, "median_lifetime_ps": 5.4, "percent_of_heat_capacity_that_carries_half_the_heat": 1.4}, "heat_carriers_along_the_worst_direction": {"median_speed_km_per_s": 1.9, "median_lifetime_ps": 8.9, "percent_of_heat_capacity_that_carries_half_the_heat": 0.32}, "frequency_below_which_heat_is_carried_cm-1": {"50%": 58, "90%": 140}, "percent_of_heat_by_frequency_cm-1": {"0 to 20": 10, "20 to 40": 18, "40 to 60": 22, "60 to 80": 19, "80 to 100": 8, "100 to 120": 6, "120 to 140": 6, "140 to 160": 4, "160 to 180": 1, "180 to 200": 1, "over 200": 5}, "percent_of_heat_by_branch": {"1": 19, "2": 19, "3": 12, "4": 5, "5": 8, "6": 3, "7 to 72": 34}, "modes_that_carry_the_most_heat": [{"branch": 5, "at": "q = (1/9, 1/9, 1/3)", "equivalent_wavevectors": 8, "frequency_cm-1": 56, "speed_km_per_s": 4.6, "lifetime_ps": 9.2, "percent_of_heat": 2.9}, {"branch": 2, "at": "q = (0, 1/9, 0)", "equivalent_wavevectors": 2, "frequency_cm-1": 19, "speed_km_per_s": 2.9, "lifetime_ps": 60, "percent_of_heat": 2.4}, {"branch": 2, "at": "q = (1/9, 0, 0)", "equivalent_wavevectors": 2, "frequency_cm-1": 18, "speed_km_per_s": 2.8, "lifetime_ps": 62, "percent_of_heat": 2.4}, {"branch": 3, "at": "q = (1/9, 1/9, 0)", "equivalent_wavevectors": 4, "frequency_cm-1": 48, "speed_km_per_s": 5.0, "lifetime_ps": 12, "percent_of_heat": 2.4}, {"branch": 1, "at": "q = (0, 1/9, 0)", "equivalent_wavevectors": 2, "frequency_cm-1": 18, "speed_km_per_s": 2.7, "lifetime_ps": 54, "percent_of_heat": 2.0}, {"branch": 1, "at": "q = (1/9, 0, 1/3)", "equivalent_wavevectors": 4, "frequency_cm-1": 25, "speed_km_per_s": 2.7, "lifetime_ps": 30, "percent_of_heat": 1.9}, {"branch": 2, "at": "q = (0, 1/9, 1/3)", "equivalent_wavevectors": 4, "frequency_cm-1": 30, "speed_km_per_s": 3.2, "lifetime_ps": 22, "percent_of_heat": 1.9}, {"branch": 5, "at": "q = (0, 1/9, 1/3)", "equivalent_wavevectors": 4, "frequency_cm-1": 47, "speed_km_per_s": 4.8, "lifetime_ps": 8.5, "percent_of_heat": 1.7}], "heat_capacity_weighted_anharmonic_linewidth_percent_of_frequency": 2.5, "cubic_forces_at_classical_thermal_displacements_percent_of_harmonic": 24, "four_phonon_percent_of_heat_carrying_phonons_scattering": 7, "tunnelling_percent_of_conductivity": 8}, "structure": {"cell": {"a": 5.737, "b": 5.636, "c": 17.342}, "sites": [["La", "4c", 0.0163, 0.25, 0.1374], ["La", "4c", 0.483, 0.25, 0.8504], ["P", "8d", 0.1879, 0.0497, 0.503], ["S", "4c", 0.0144, 0.25, 0.311], ["S", "4c", 0.4876, 0.25, 0.6801]], "relaxed_in": "r²SCAN", "starting_structure": "a calculated one from the Materials Project"}, "ground_state": {"method": "r²SCAN", "program": "dft", "energy_above_hull_meV_per_atom": 0, "magnetic_order": "none"}, "notes_on_the_results": {"notes": ["The conductivity would be 8% higher without four-phonon scattering, and unchanged in the relaxation-time approximation.", "Our own correction for the longest sound waves, which phono3py's mesh samples poorly, gives 11% of the conductivity.", "The grains' walls are taken to scatter every phonon. The conductivity in grains includes 0.19 W/(m K) of tunnelling, which was calculated again with the walls' scattering added to the modes' widths. The values by axis within one grain include tunnelling.", "Tunnelling isn't calculated again for the mean values without four-phonon scattering and with one isotope of each element, but is held at 0.19 W/(m K).", "By the fitted force constants, the lowest optical mode at Γ is 44 cm⁻¹, moving the atoms mostly along a, with 81% of its kinetic energy on La (41% on La2 and 40% on La1) and 19% on S (10% on S1); and the lowest mode of the waves that double the cell, at q = (0, 0, 1/2), is 25 cm⁻¹, moving the atoms mostly along a, with 71% of its kinetic energy on La (36% on La1 and 35% on La2), 16% on S and 13% on P. Under 40 cm⁻¹ the fit can be off by tens of cm⁻¹, and can hide a weak instability. A mode can be low because its atoms are heavy, so these shares needn't show which atom is held most loosely.", "A separate calculation of its harmonic spectrum, by frozen waves, found no imaginary mode at its own wavevectors.", "The remaining notes are on the crystal's structure and ground state.", "Learned potentials relaxed some other structures of this formula and put them higher, and DFT didn't calculate them, so one may still be lower.", "In r²SCAN, a gap as narrow as this crystal's is often half the real one, or less."]}, "run_times": {"this_property": ["Drawing of randomly displaced supercells: 2 s on 4 vCPUs (Intel Xeon).", "r²SCAN single point, 62 runs: from 31 s (72 atoms, 12 k-points) to 4.0 min (120 atoms, 24 k-points) on 16 vCPUs (AMD EPYC), summing to 83 min.", "r²SCAN DFPT permittivity and Born charges with their ground state (24 atoms, 50 k-points, further k-points of its own for the field's response): 2.2 min on 16 vCPUs (AMD EPYC).", "phono3py and FourPhonon, phonon Boltzmann transport with three-phonon scattering and randomly sampled four-phonon processes, after a fit of force constants to given forces (24 atoms, 243 three-phonon q-points): 5.5 min on 16 vCPUs (AMD EPYC).", "Together these used 24 vCPU-hours."]}}